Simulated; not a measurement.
{"formula": "MgZnV2O6", "space_group": "Cm", "property": "a calculation that gave no result", "of": {"calculation": "magnetocrystalline anisotropy", "settings": {"functional": "r2SCAN", "self-consistent": false}}, "method": {"name": "magnetocrystalline anisotropy, for the crystal as relaxed in r²SCAN+U (U = 1 eV on V)", "program": "dft"}, "notes": ["The remaining notes are on the crystal's structure and ground state.", "r²SCAN+U can choose the wrong magnetic order, or give one to a crystal that really has none.", "A U can give moments to a compound with one d electron that really has none, as it does the metal SrVO₃, and VO₂, whose ions really pair."], "caution": "The crystal's structure or ground state is in some doubt; see the notes after the results.", "structure": {"cell": {"a": 10.297, "b": 3.754, "c": 6.924, "beta": 101.51}, "sites": [["Mg", "2a", 0, 0, 0], ["Zn", "2a", 0.2764, 0, 0.7644], ["V", "2a", 0.347, 0, 0.2257], ["V", "2a", 0.9417, 0, 0.5611], ["O", "2a", 0.0836, 0, 0.7353], ["O", "2a", 0.1847, 0, 0.1549], ["O", "2a", 0.4026, 0, 0.5068], ["O", "2a", 0.4297, 0, 0.0056], ["O", "2a", 0.8165, 0, 0.7155], ["O", "2a", 0.9097, 0, 0.2721]], "relaxed_in": "r²SCAN+U (U = 1 eV on V)", "starting_structure": "a calculated one from the Materials Project"}, "ground_state": {"method": "r²SCAN+U", "program": "dft", "energy_above_hull_meV_per_atom": 59, "magnetic_order": "ferromagnetic", "kind_of_order_is_decided_in_this_method": false}, "notes_on_the_results": {"notes": ["The anisotropy is not settled, since second variation couldn't be solved, and self-consistent runs alone aren't made for an order of so low a symmetry. The finest k-mesh has 72 points, with a smearing of 0.05 eV.", "The remaining notes are on the crystal's structure and ground state.", "Learned potentials relaxed some other structures of this formula and put them higher, and DFT didn't calculate them, so one may still be lower.", "The magnetic order is undecided, since the lowest states are too close to rank with confidence."]}, "run_times": {"this_calculation": ["r²SCAN single point with force-theorem magnetic anisotropy, stopped by an error (10 atoms, 72 k-points, spin-polarised): 23 s on 16 vCPUs (AMD EPYC).", "r²SCAN single point (10 atoms, 72 k-points, spin-polarised): 29 s on 4 vCPUs (AMD EPYC).", "pymatgen, Ewald sums of magnetic dipoles: 1 s on 4 vCPUs (AMD EPYC).", "Together these used 8.1 vCPU-minutes."]}}